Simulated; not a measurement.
{"formula": "NaY(NH2)4", "space_group": "Cc", "property": "spin–orbit splittings at the band edges", "method": {"name": "r²SCAN with spin–orbit coupling", "program": "dft", "known_error": "In our tests on 11 semiconductors with no atom heavier than tellurium, r²SCAN's split-off energies were typically 5% under the measured ones (in Carrier and Wei, arXiv:cond-mat/0403409), while its gaps are usually too narrow, and its spin splittings have had only one test against measurement (Sakano et al., arXiv:1205.3005)."}, "notes": ["The bands, and so the gap, were made self-consistent with spin–orbit coupling, with no atom moved.", "Coordinates of k are in the reciprocal axes of the conventional cell.", "The remaining notes are on the crystal's structure and ground state.", "The gap in r²SCAN is typically 20 to 30% too narrow, by our tests."], "values": {"r²SCAN_gap_without_the_coupling_eV": 3.5, "r²SCAN_gap_with_the_coupling_eV": 3.5, "valence_top_at": "near k = (0.37, 1, −0.08)", "conduction_bottom_at": "Γ", "valence_spin_splitting_meV": 1, "conduction_spin_splitting_meV": 0, "conduction_spin_splitting_coefficient_α_eV_Å": "under 0.05"}, "structure": {"cell": {"a": 7.029, "b": 15.454, "c": 6.007, "beta": 124.49}, "sites": [["Na", "4a", 0, 0.045, 0], ["Y", "4a", 0.0184, 0.1841, 0.5012], ["N", "4a", 0.2469, 0.0733, 0.5019], ["N", "4a", 0.2649, 0.3037, 0.5194], ["N", "4a", 0.273, 0.1973, 0.9821], ["N", "4a", 0.278, 0.4203, 0.01], ["H", "4a", 0.1414, 0.3484, 0.3991], ["H", "4a", 0.1643, 0.4511, 0.8318], ["H", "4a", 0.1726, 0.3919, 0.0546], ["H", "4a", 0.2027, 0.2146, 0.0843], ["H", "4a", 0.3276, 0.283, 0.4119], ["H", "4a", 0.3583, 0.08, 0.4459], ["H", "4a", 0.349, 0.0467, 0.6901], ["H", "4a", 0.3889, 0.1499, 0.0965]], "relaxed_in": "r²SCAN", "starting_structure": "a guess, made by putting other elements into another crystal's structure, and relaxing or resizing it with learned potentials"}, "ground_state": {"method": "r²SCAN", "program": "dft", "energy_above_hull_meV_per_atom": 0, "magnetic_order": "none"}, "notes_on_the_results": {"notes": ["Without the coupling, neither edge is a threefold level that lies clear of the other bands, so no split-off energy is given.", "Spins at the valence edge: the band's two branches lie 1.0 meV apart. The edge is a valley away from the k-points at which time reversal makes them meet, so it has no linear coefficient.", "Spins at the conduction edge: the band's two branches lie within 1 meV of each other. Near Γ they have no splitting that is linear in k, or one with a coefficient under 0.05 eV Å."]}, "run_times": {"this_property": ["r²SCAN+SOC single point with band energies (28 atoms, 40 k-points, with a search for the band edges over many further k-points): 34 s on 16 vCPUs (AMD EPYC)."]}}